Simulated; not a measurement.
{"property": "core-level binding energies and their shifts (XPS)", "surface": "bare α-Al₂O₃(0001)", "species": "HBr (hydrogen bromide), after a reaction on the surface. It is split into Br (bonded to the surface's Al) and H (bonded to the surface's O). Within the adsorbate 1 Br–H bond opened.", "structure_from": "r²SCAN+rVV10 in our DFT code relaxed it, after a search with a learned potential. That search was for the whole adsorbate and met this product on the way, so other products may lie lower, and the barrier to it wasn't calculated. In that functional it lies at -2.25 eV from the clean slab and the free adsorbate.", "series": ["Core levels of the products of the adsorption of the hydrides of Ge, As, Se and Br on bare α-Al₂O₃(0001), changing the element", "Core levels of the products of the adsorption of the hydrogen halides on bare α-Al₂O₃(0001), changing the halogen", "Core levels of the products of the adsorption of HBr on bare oxides, changing the oxide", "Core levels of the products of the adsorption of HBr on bare Al₂O₃, changing its form and face", "Core levels of the products of the adsorption of HBr on α-Al₂O₃(0001), changing how the surface is ended"], "slab": "The slab was cut from the bulk crystal, with 4 Al–O₃–Al layers, of which the lowest is held. Its back is bare and relaxed. Here its cell has 56 Al, 84 O, Br and H in all, on 1.37 nm², which makes 0.73 of the added species per nm².", "definition": "A binding energy is the energy that takes one electron out of that atom's core shell, with the other electrons relaxed and the nuclei held, as in the main line of an X-ray photoelectron spectrum (XPS). It counts from the clean face's vacuum level, with the substrate's own lines held where they are on the clean face, as spectra are aligned in practice. A measured spectrum counts from the sample's Fermi level, and so lies several eV lower, so it's the distances between the lines here, the substrate's included, that compare with one. A shift is this line less the other, so that a positive one is a higher binding energy. Its initial-state part is the change in the depth of the shell's Kohn–Sham level without a hole, and its final-state part is the rest, which is negative where the hole is better screened. Satellites, multiplets and vibrations are left out.", "method": "Plane-wave PAW DFT in VASP 6.6.1, in r²SCAN, HSE06 and PBEsol, all on that one structure, with a cutoff of 450 eV, real-space projectors, Gaussian smearing of 0.05 eV, the Γ point, and the Coulomb kernel cut off across the vacuum. The PAW files are Al_GW, O, Br_GW and H. Each energy is the difference of two self-consistent total energies, with and without the hole (ΔSCF). The hole is spherical and has no spin, and the rest of the core is frozen. The runs have no spin. The electron leaves the slab. Our own classical correction turns the thin slab, with a hole in every cell, into a thick solid with one hole. It treats the hole as a charge in a layered dielectric (after Komsa and Pasquarello, Phys. Rev. Lett. 110, 095505, 2013), whose permittivity is the slab's own answer to a field in r²SCAN. With a hole the bands' fillings are held, with few or no empty bands, so VASP's warnings of too few bands and of their order are expected. The energy is minimised until a step gains under 3 meV, or for at most 16 steps (twice, if those still gain over 30), in PBEsol from the ground state's orbitals, and then in each other functional from the last one's. That aims at the state which grows out of the ground state, though where the hole pulls an empty level down, electrons can drift into it. Charges are Bader's, from critic2, and count the hole's own. They're only a rough guide to a shift, since a hole makes its atom's basin swell, and the border between two atoms of one element moves easily. So a species' gain of Bader electrons overstates what the hole draws from the slab, most of all where its atom is bonded to the surface. A bond here is a distance within about 0.4 Å of the sum of two covalent radii.", "scale": "The calculation gives only differences, so each functional is made to match one measured line of each element, which no shift depends on: Br 3d5/2 at 77.36 eV in HBr gas (as given by Beach, 1985); Al 2p3/2 at 72.7 eV from the Fermi level in aluminium (as given by Preobrajenski et al., 2021), with HSE06 made to match r²SCAN on AlCl3 gas instead; O 1s at 539.9 eV in H2O gas (as given by Ozaki et al., 2016). ", "known_errors": "Our lab check was on OH, water and small molecules on oxides, half of them on TiO₂. r²SCAN missed 14 measured shifts between two lines of one element in one sample by 0.30 eV on average, or 11% of their mean size (HSE06 by 0.31 eV and PBEsol by 0.29 eV), and by 1.1 at most, and had the right sign in 14 of the 14 of 0.2 eV or more. It missed 4 distances between lines of unlike elements by 0.34 eV on average, or 0.16% (HSE06 by 0.26 eV and PBEsol by 0.53 eV), and by 0.5 at most. That met our own marks. It had no case like this one, with such a species on this sort of substrate, so these values' errors may be larger. The scale of Al is set in a metallic crystal, and carries over to other materials less well. On such scales r²SCAN's binding energies of gases were off from measurements by -0.1 to +0.1 eV for Sn, -1.2 to -0.3 eV for Ti, -1.1 to -0.3 eV for Cr, +0.3 to +0.4 eV for Fe and +0.2 to +0.9 eV for Co (at most 0.3%), and no other element was tested. A distance between such a line and another element's has that error too, and shifts between like compounds should be surer. On the molecules by which we chose the PAW files, r²SCAN's shifts differed on average from those of all-electron PySCF, whose whole core relaxes, by 0.08 eV for Br (3%; 4 molecules; 0.01 eV in the final-state part alone), 0.15 eV for Al (6%; 6 molecules; 0.09 eV in the final-state part alone) and 0.03 eV for O (2%; 8 molecules; 0.05 eV in the final-state part alone). In tests on a few insulators and semiconductors, a line moved by 0.03 eV on average and 0.16 at most with the holes twice as far apart, at the same coverage (21 holes, in PBEsol); by 0.03 eV on average and 0.10 at most with a thicker slab (9 holes, in PBEsol); by 0.01 eV on average and 0.08 at most with a finer k-mesh (15 holes, in PBEsol); by 0.03 eV on average and 0.13 at most with a cutoff of 600 eV and exact projectors (9 holes, in r²SCAN). Between our thin slabs of one compound, the distance of the substrate's own lines from each other varies by up to about 0.4 eV (0.7 in SrTiO₃). No shift of a surface species from a free molecule was checked against measurements, and such a one also has the error of the face's vacuum level. The lines are for this coverage, and include the field of the species in the other cells. In three PBEsol tests outside metals, a quarter of the coverage moved a line by 0.14 to 0.37 eV, or 14 to 27% of the species' change to the vacuum level. A line also depends on its structure: bonds 0.02 Å shorter moved one molecule's Hf 4f by 0.22 eV.", "substrate": {"about": "Its own lines are of a hole on one atom near the clean slab's middle, which is only 3 Å under its outermost atoms, moved by their initial-state shifts to the mean of that element's atoms there.", "binding_energy_eV": {"Al 2p3/2": {"r²SCAN": 78.69, "HSE06": 78.57, "PBEsol": 78.47}, "O 1s": {"r²SCAN": 535.34, "HSE06": 535.24, "PBEsol": 535.46}}, "electronic_permittivity_in_the_slab's_middle_in_r²SCAN": 3.2, "change_of_the_vacuum_level_from_the_clean_face's_in_r²SCAN_eV": 0.66}, "lines": [{"line": "Br 3d5/2", "atom": "Br1", "which_is": "Br, bonded to Al of the surface", "atoms_like_it_with_itself": 1, "bond_lengths_ang": {"surface Al": [2.28]}, "height_over_the_clean_face's_outermost_heavy_atom_ang": 2.8, "binding_energy_eV": {"r²SCAN": 73.92, "HSE06": 73.91, "PBEsol": 73.98}, "shifts": [{"from": "free HBr's Br bonded to H", "eV": {"r²SCAN": -3.44, "HSE06": -3.45, "PBEsol": -3.38}, "initial-state_part_in_r²SCAN_eV": -1.87, "final-state_part_in_r²SCAN_eV": -1.57}], "in_r²SCAN": {"bader_charge_without_and_with_the_hole_e": [-0.81, 0.06], "species'_gain_of_bader_electrons_with_the_hole": 0.14, "correction_for_the_hole's_images_already_included_eV": 2.57}}, {"line": "Al 2p3/2", "atom": "Al2", "which_is": "surface Al bonded to 3 O, and to Br of the species", "atoms_like_it_with_itself": 1, "bond_lengths_ang": {"O": [1.72, 1.72, 1.88], "species Br": [2.28]}, "height_over_the_clean_face's_outermost_heavy_atom_ang": 0.5, "binding_energy_eV": {"r²SCAN": 78.7, "HSE06": 78.63, "PBEsol": 78.56}, "shifts": [{"from": "the substrate's own line", "eV": {"r²SCAN": 0.01, "HSE06": 0.06, "PBEsol": 0.09}, "initial-state_part_in_r²SCAN_eV": -0.25, "final-state_part_in_r²SCAN_eV": 0.26}], "in_r²SCAN": {"bader_charge_without_and_with_the_hole_e": [2.45, 2.8], "correction_for_the_hole's_images_already_included_eV": 2.33}}, {"line": "O 1s", "atom": "O3", "which_is": "surface O bonded to H and 3 Al", "atoms_like_it_with_itself": 1, "bond_lengths_ang": {"H": [0.97], "Al": [1.88, 1.9, 2.08]}, "height_over_the_clean_face's_outermost_heavy_atom_ang": -0.1, "binding_energy_eV": {"r²SCAN": 537.94, "HSE06": 537.86, "PBEsol": 537.92}, "shifts": [{"from": "the substrate's own line", "eV": {"r²SCAN": 2.61, "HSE06": 2.62, "PBEsol": 2.46}, "initial-state_part_in_r²SCAN_eV": 1.87, "final-state_part_in_r²SCAN_eV": 0.74}], "in_r²SCAN": {"bader_charge_without_and_with_the_hole_e": [-1.52, -0.97], "correction_for_the_hole's_images_already_included_eV": 2.22}}], "agreement_of_the_functionals": {"shifts_whose_sign_they_agree_on": 2, "shifts_whose_sign_they_disagree_on": 0, "other_shifts_within_0.1_eV_of_zero_in_one_or_more": 1, "their_mean_span": "0.11 eV, or 5% of the shifts' mean size"}, "clean_face's_top_atoms'_binding_energies_in_r²SCAN_eV": ["Al bonded to 3 O, 0.0 Å deep: 79.04", "O bonded to 3 Al, 0.1 Å deep: 535.48", "Al bonded to 6 O, 1.0 Å deep: 78.19", "Al bonded to 6 O, 1.3 Å deep: 78.65"], "structure": {"about": "In Å, with z along the outward normal. The atoms with lines are numbered, and the rest of the species and the slab's nearest atoms follow.", "cell_ang": [[12.576, 0.0, 0.0], [-6.288, 10.891, 0.0], [0.0, 0.0, 20.0]], "atoms": ["Br1 0.00 0.00 0.00", "Al2 -0.23 0.15 -2.27", "O3 1.43 -0.48 -2.87", "H 1.85 -0.91 -2.11", "O -0.35 1.70 -2.99", "O -1.34 -0.95 -3.00", "Al 2.62 0.64 -3.85", "Al 1.70 -2.05 -4.21", "O 0.57 -2.91 -2.98", "O 3.09 -2.50 -2.98", "O 2.89 -0.86 -5.08", "O 1.23 1.05 -5.08", "O 2.22 2.12 -2.94", "O 4.10 0.17 -2.96", "O 0.16 -1.55 -5.12", "O -2.99 1.05 -2.95", "Al -1.86 2.14 -3.83", "Al -0.97 -2.48 -3.81", "Al -2.74 -0.43 -4.10", "Al 4.45 -1.48 -3.04", "O -1.61 0.71 -5.14", "Al 0.80 2.65 -4.08", "Al -0.09 0.08 -5.96"]}, "run_times": ["the ground state of a slab in VASP, in PBEsol and then r²SCAN and then HSE06, with its answer to a field (142 atoms): 1,443 s on 16 vCPUs (AMD EPYC).", "a core hole of a slab in VASP, in PBEsol and then r²SCAN and then HSE06, 3 runs (142 atoms): 656 to 773 s each on 16 vCPUs (AMD EPYC)."]}